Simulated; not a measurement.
{"formula": "CaZrS3", "space_group": "Pnma", "property": "point defect", "of": {"defect": "interstitial H"}, "method": {"name": "DD-RSH-CAM supercell at one k-point, with the atoms held where r²SCAN left them after a search in PBEsol, and corrected for its size", "program": "VASP 6.6.1, with our DFT code for the band gap and the permittivities, and pydefect 0.10.1 for the correction", "known_error": "Hydrogen's levels were 0.13 eV from measured ones on average in eight semiconductors."}, "notes": ["Charges from +1 to −1 were calculated, in a supercell of 60 atoms whose images lie 9.6 Å apart. There, at one mean-value k-point, away from Γ, VASP relaxed twelve defect structures with PBEsol, and then, with r²SCAN, the best at each charge that the defect held. A relaxation stops, often at its first step in the second functional, once it is predicted to gain under 4 meV more in the first or 8 meV in the second, and that gain is counted. One that runs out of steps may have up to 50 meV left. The size correction (after Kumagai and Oba) uses a static permittivity of 45 to 46 by axis.", "Only its likeliest places were calculated, so a lower one may have been missed. Only the nearest neighbours are listed, so longer bonds may be left out.", "The remaining notes are on the crystal's structure and ground state.", "The gap in r²SCAN is typically 20 to 30% too narrow, by our tests."], "caution": "Some of these results are doubtful; see the notes after them.", "values": {"host_band_gap_eV": 2.22, "stable_charges": [1, -1], "further_charges_may_be_stable": true, "transition_levels": [{"charges": "+1/-1", "above_valence_band_eV": 2.12, "below_conduction_band_eV": 0.1}]}, "structure": {"cell": {"a": 7.056, "b": 9.623, "c": 6.556}, "sites": [["Ca", "4c", 0.0921, 0.25, 0.4671], ["Zr", "4a", 0, 0, 0], ["S", "4c", 0.4648, 0.25, 0.6253], ["S", "8d", 0.1904, 0.5635, 0.683]], "relaxed_in": "r²SCAN", "starting_structure": "a calculated one from the Materials Project"}, "ground_state": {"method": "r²SCAN", "program": "our DFT code", "energy_above_hull_meV_per_atom": 29, "magnetic_order": "none"}, "notes_on_the_results": {"notes": ["VASP then ran DD-RSH-CAM on two of the defect's structures and on the perfect cell, with the atoms held. Those are the states that were stable in r²SCAN or might become so, and the hybrid hasn't tested any other charge. The valence-band top is the perfect cell's highest level, moved by r²SCAN's step from its k-point to the true top, and the gap of 2.2 eV is DD-RSH-CAM's by our DFT code. DD-RSH-CAM's share of exact exchange falls from 100% at short range to 12% at long range, which is the inverse of the crystal's electronic permittivity, and is half way between at 0.4 Å. Where a band edge is made of d levels whose shell isn't full, DD-RSH-CAM's gap can be far too wide: by 1 to 3 eV in the monoxides from MnO to NiO (Liu et al., 2020, J. Phys.: Condens. Matter 32, 015502). In our tests it is 0.7 eV too wide in TiO₂, whose shell is empty, and in LiCoO₂, whose cobalt has no moment, it is 6.5 eV where HSE06 gives 4.2.", "As the Fermi level rises through the gap, the defect's charge goes from +1 to −1. (+1/−1) lies 2.12 eV above the valence-band top and 0.10 eV below the conduction-band bottom. It takes more than one electron at once, but there the charge 0 lies 0.09 eV higher by a hydrogen-like estimate, so near that a negative U isn't shown.", "Counting from the valence-band top, the study from r²SCAN's energies, in HSE06's gap of 2.0 eV, has (+1/−1) at 1.92 eV. That puts (+1/−1) 0.11 eV below HSE06's conduction-band bottom.", "At a charge of +1, it has 1 S at 1.36 Å. At a charge of −1, it has 2 Zr at 2.12 Å, 1 Ca at 2.28 Å and 1 S at 2.39 Å.", "The level (+1/−1) lies so near the conduction-band bottom that the charge −1 may not be stable."]}, "run_times": {"this_property": ["Our DFT code, r²SCAN DFPT permittivity and Born charges with their ground state (20 atoms, 36 k-points, 210-point k-mesh for the density and further k-points of its own for the field's response): 2.0 min on 16 vCPUs (AMD EPYC).", "Our DFT code, RPA@r²SCAN dielectric matrix at one q-point with its ground state (20 atoms, 2 k-points, 1,857 empty bands, 150 eV screening cutoff): 66 s on 16 vCPUs (AMD EPYC).", "Our DFT code, DD-RSH-CAM single point (20 atoms, 24 k-points): 2.4 min on 16 vCPUs (AMD EPYC).", "Our DFT code, DD-RSH-CAM's screened stand-in single point with band energies (20 atoms, 24 k-points, bands at 5 k-points): 3.1 min on 16 vCPUs (AMD EPYC).", "Our DFT code, r²SCAN single point (20 atoms, 24 k-points): 12 s on 4 vCPUs (AMD EPYC).", "Our DFT code, HSE06 single point with band energies (20 atoms, 24 k-points, bands at 5 k-points): 3.0 min on 16 vCPUs (AMD EPYC).", "Our DFT code, r²SCAN single point with band energies (20 atoms, 54 k-points, bands at 4 k-points): 20 s on 4 vCPUs (AMD EPYC).", "Our DFT code, r²SCAN DFPT Γ-point phonons, permittivity and Born charges with their ground state (20 atoms, 36 k-points, 210-point k-mesh for the density and further k-points of its own for the field's response): 2.6 min on 16 vCPUs (AMD EPYC).", "pydefect, finite-size charge corrections, 15 runs: 2 s each on 4 vCPUs, summing to 30 s.", "Its runs, timed or not, include those on the perfect crystal, and the semilocal search for the defect's structures."]}}